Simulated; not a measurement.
{"molecule": "TeMe(vinyl)", "what": "The cross section and rate for the ionisation of methyl(vinyl)tellurium by electrons, with its polarisability, in the gas", "formula": "C3H6Te", "ligands": {"Me": "methyl", "vinyl": "vinyl"}, "about": "Each species is calculated as one molecule in vacuum, in its lowest form found. Molecules are chosen to fill series, and some have never been made.", "series": ["The ions of MMe(vinyl), in the gas", "The ions of Te(vinyl)X, in the gas", "The ions of TeMeX, in the gas", "The ions of TeMe₂₋ₙ(vinyl)ₙ, in the gas"], "method": {"structure": "The lowest form found of the neutral, a singlet, from starts that the learned potential OrbMol-v2 proposed. It was relaxed in ωB97X-D3(BJ), in PySCF.", "cross_section": "The binary-encounter-Bethe (BEB) model of Kim and Rudd (Phys. Rev. A 50, 3954), a formula with no fitted constant, on the binding and kinetic energies of Hartree–Fock orbitals from PySCF 2.15.1. Those are in def2-TZVP. The level with the largest share (94%) of the orbital that ωB97X-D3(BJ)'s ion lacks is moved to ωB97M-V's vertical ionisation energy, as is any that lies above that, and the others keep Hartree–Fock's energies, which are often too deep. The rates depend strongly on those levels, so they're rougher than the peak. It's the total over all the ions that a collision gives, but leaves out excitation followed by autoionisation. Orbitals of like energies are listed together. Atoms beyond Ne have that basis uncontracted, and SBKJC core potentials, after Huo and Kim (Chem. Phys. Lett. 319, 576). Ionisation from those cores is left out.", "on_G₀W₀'s_levels": "The same sum, on ωB97X-D3(BJ)'s orbitals in that basis, with their binding energies from PySCF's G₀W₀ (density-fitted, by analytic continuation), and with no level moved. Each estimates a band of the photoelectron spectrum, without spin–orbit coupling, though beyond about 20 eV a real band often breaks up into satellites. Levels that DFT puts deeper than 40 eV only keep DFT's energies, and are marked so. A level's make-up is Löwdin's, in the free atoms' orbitals.", "dipole_and_polarisability": "ωB97M-V without its VV10 term, in PySCF, with all electrons in x2c-TZVPPall and diffuse functions. The polarisability is the electronic part alone, from the dipole in small static fields."}, "checks_against_measurements": ["On 13 measured peak cross sections of main-group molecules (etchants, CO2 and halides of Si, Ga, Ge and Sn), BEB on Hartree–Fock's levels is off by a mean of 1.54 Å² (20.6%), and it misses the limits that were set beforehand (20% in values, 50% in their differences, and 85% of those with the right sign). Its mean signed error is -9.8%, and its largest is 3.71 Å². Its differences between related molecules are 38% off, and 10 of the 11 that are clearly not zero have the right sign. On those 13, BEB on G₀W₀'s levels is off by 22.7%, and misses the limits too. On 7 more (alcohols, oxides of nitrogen and C2H2), which are too few to judge, the two are off by 12.5% and 20.6%, or 16.1% and 19.5% with a rough value for SiMe4.", "The rates, and the cross sections away from the peak, aren't checked.", "On 240 measured photoelectron bands up to 20 eV, of 50 small closed-shell molecules with no metal (matched in order), G₀W₀ is off by a mean of 0.24 eV (1.6%) and at most 1.0 eV, which passes the limit of 3% that was set beforehand. On 58 measured first bands of closed shells, many with heavy atoms, G₀W₀ is off by a mean of 0.15 eV (1.3%) and at most 0.5 eV, which passes the limit of 3% that was set beforehand. Radicals' aren't checked.", "On 16 measured polarisabilities (of hydrides, halides, three metallocenes and OsO4), ωB97M-V is off by a mean of 0.31 Å³ (3.6%), which passes the limit of 6% that was set beforehand, as do its trends. It had no case like this one, so this counts as unchecked."], "vertical_ionisation_energy_eV": {"ωB97M-V": 7.75, "PBE0-D3(BJ)": 7.68, "r²SCAN-D4": 7.63, "B2GP-PLYP-D3(BJ)": 7.72, "CCSD(T)": 7.82}, "Hartree–Fock_orbitals_[binding_eV,kinetic_eV,electrons]": [[7.6, 15.4, 2, "moved to the ionisation energy"], [10.9, 20.4, 2], [11.1, 23.7, 2], [12.1, 25.9, 2], [15.2, 28.9, 2], [15.8, 25.4, 2], [16.1, 28.3, 2], [17.1, 27.3, 2], [19.8, 24.6, 2], [22.4, 25.8, 2], [26.3, 31.2, 2], [28.5, 38.3, 2], [305.9, 435.9, 6]], "BEB_cross_section_Å²": {"8 eV": 0.0892, "10 eV": 0.835, "12 eV": 1.75, "15 eV": 3.52, "20 eV": 6.35, "30 eV": 10.2, "50 eV": 12.8, "70 eV": 13.0, "100 eV": 12.3, "200 eV": 9.27, "500 eV": 5.24, "1000 eV": 3.13}, "its_peak": {"eV": 63, "Å²": 13.1}, "BEB_rate_coefficient_for_Maxwellian_electrons_m³_per_s": {"kT = 2 eV": {"value": 9.7e-16, "with_the_methods'_highest_and_lowest_ionisation_energies": [9.4e-16, 1e-15]}, "kT = 3 eV": {"value": 5.4e-15, "with_the_methods'_highest_and_lowest_ionisation_energies": [5.3e-15, 5.7e-15]}, "kT = 5 eV": {"value": 2.6e-14, "with_the_methods'_highest_and_lowest_ionisation_energies": [2.6e-14, 2.7e-14]}, "kT = 10 eV": {"value": 1.1e-13, "with_the_methods'_highest_and_lowest_ionisation_energies": [1.1e-13, 1.1e-13]}}, "on_G₀W₀'s_levels": {"G₀W₀_levels_[binding_eV,kinetic_eV,electrons,make-up]": [[7.7, 16.0, 2, "81% Te 5p"], [10.6, 21.8, 2, "50% Te 5p, 28% C 2p"], [10.8, 25.4, 2, "86% C 2p"], [11.5, 26.2, 2, "55% C 2p, 25% Te 5p"], [14.1, 29.7, 2, "59% C 2p, 34% H 1s"], [14.8, 25.6, 2, "59% C 2p, 35% H 1s"], [14.9, 29.6, 2, "65% C 2p, 28% H 1s"], [15.7, 26.3, 2, "62% C 2p, 25% H 1s"], [17.9, 28.1, 2, "35% C 2p, 25% H 1s"], [19.9, 24.9, 2, "30% Te 5s, 27% C 2p"], [23.0, 32.2, 2, "50% C 2s, 31% H 1s"], [24.4, 36.7, 2, "61% C 2s"], [279.9, 435.5, 6, "99% C 1s", "DFT's"]], "BEB_cross_section_Å²": {"8 eV": 0.123, "10 eV": 0.874, "12 eV": 1.93, "15 eV": 3.83, "20 eV": 7.07, "30 eV": 11.3, "50 eV": 14.1, "70 eV": 14.2, "100 eV": 13.3, "200 eV": 10.0, "500 eV": 5.65, "1000 eV": 3.37}, "its_peak": {"eV": 62, "Å²": 14.3}, "BEB_rate_coefficient_for_Maxwellian_electrons_m³_per_s": {"kT = 2 eV": 1.1e-15, "kT = 3 eV": 6e-15, "kT = 5 eV": 2.9e-14, "kT = 10 eV": 1.2e-13}, "agreement": "Its first level, at 7.66 eV, is 1% below ωB97M-V's vertical ionisation energy. Its peak is 9% above that on Hartree–Fock's levels, and its rate at kT = 3 eV is 10% above theirs."}, "in_ωB97M-V": {"dipole_moment_D": 0.93, "mean_polarisability_Å³": 12.1}, "atoms_in_ωB97X-D3(BJ)_Å": "Te 0.000 0.000 0.000; C 0.671 -0.188 -2.002; H 0.133 -0.993 -2.500; H 0.457 0.756 -2.501; H 1.744 -0.374 -2.020; C 1.144 -2.835 -0.160; C 0.568 -1.911 0.597; H 1.381 -2.673 -1.205; H 1.405 -3.804 0.254; H 0.345 -2.118 1.640", "run_times": ["ωB97X-D3(BJ) relaxations of a neutral species, with its vibrations, and its single points in four functionals and with spin–orbit coupling, and its ions at that structure, its Hartree–Fock orbitals and its dipole in small fields, in PySCF (10 atoms): 499 s on 4 vCPUs (AMD EPYC).", "ωB97X-D3(BJ) single points of a neutral and its cation, with the neutral's Hartree–Fock orbitals and G0W0 levels, in PySCF (10 atoms): 36 s on 4 vCPUs (Intel Xeon)."]}